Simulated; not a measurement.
{"formula": "NbI5", "space_group": "P-1", "property": "the gap and the moments in HISS, a hybrid with two range separations", "method": {"name": "a middle-range hybrid, starting from the crystal as relaxed in r²SCAN+rVV10", "program": "dft", "run_in": "HISS", "in_general": "HISS has exact exchange only at middle range (Lucero et al., 2012). Spin–orbit coupling and zero-point motion are left out. Allowing for those, in our tests it usually beat HSE06 in main-group semiconductors above 1.5 eV (tetrahedral ones mostly within 0.3), copper and silver halides, and wide-gap ionic crystals, though there it stays too narrow. Narrower gaps were too wide, and transition-metal oxides' by up to 3 eV. The DFT code gives the levels and the moments, and our own scripts find the band edges among them.", "caveats": ["Spin–orbit coupling, which is left out, may narrow this gap. In our tests on 207 iodides, pooled over methods from PBE and r²SCAN to hybrids and G₀W₀, it took 0.2 eV off the gap in the median, and up to 0.5.", "The authors of HISS fitted its three parameters partly to the band gaps of a small set of solids, and this crystal may have been among them."]}, "notes": ["The DFT code calculated the crystal as relaxed in r²SCAN+rVV10, with no atom moved, in HISS, which has exact exchange only at middle range, on PBE: at most 36%, where two electrons are 0.8 Å apart, and none where they meet or are far apart."], "values": {"band_gap_by_HISS_in_eV": 1.53, "excess_of_the_least_direct_gap_over_the_band_gap_by_HISS_in_eV": 0.12}, "structure": {"cell": {"a": 7.031, "b": 7.623, "c": 10.353, "alpha": 108.98, "beta": 90.95, "gamma": 116.28}, "sites": [["Nb", "2i", 0.1069, 0.2231, 0.2236], ["I", "2i", 0.0759, 0.8129, 0.558], ["I", "2i", 0.1272, 0.6113, 0.85], ["I", "2i", 0.2479, 0.1897, 0.9542], ["I", "2i", 0.3167, 0.0052, 0.2507], ["I", "2i", 0.4606, 0.592, 0.3369]], "relaxed_in": "r²SCAN+rVV10", "starting_structure": "a measured one from the Crystallography Open Database"}, "notes_on_the_results": {"notes": ["Band gap (HISS): 1.53 eV, indirect, from Γ to a point near k = (0.33, 0.14, −0.34). The least direct gap is 1.65 eV, at Γ. Spin–orbit coupling, which is left out, may narrow this gap. In our tests on 207 iodides, pooled over methods from PBE and r²SCAN to hybrids and G₀W₀, it took 0.2 eV off the gap in the median, and up to 0.5. r²SCAN+rVV10's own gap is 0.87 eV, and its least direct gap is 0.98 eV. Here k is in the reciprocal axes of the conventional cell."]}, "run_times": {"this_calculation": ["HISS single point with band energies (12 atoms, 40 k-points, bands at 8 k-points): 5.3 min on 32 vCPUs (AMD EPYC)."]}}